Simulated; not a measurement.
{"formula": "Ba6AsP3", "space_group": "R3", "property": "electric field gradients and quadrupole couplings", "method": {"name": "r²SCAN+rVV10", "program": "dft", "known_error": "In our tests on 74 crystals, 83 quadrupole couplings of various elements lay typically 10% from the measured ones, and within 25% four times in five, though small ones can be far off."}, "notes": ["The gradients are for atoms at rest. Vzz is the tensor's principal value of largest size. A coupling is the size of eQVzz/h, for the isotope's tabulated quadrupole moment Q (Stone, IAEA, INDC(NDS)-0833, 2021). A site's number counts its element's sites in the structure's order."], "caution": "The crystal's structure or ground state is in some doubt; see the notes after the results.", "values": {"sites": {"Ba1": {"Vzz_1e21_V_per_m2": 15.7, "asymmetry": 0.39, "isotope": "137Ba", "quadrupole_coupling_size_MHz": 89.5, "highest_NQR_line_MHz": 45.8}, "Ba2": {"Vzz_1e21_V_per_m2": 15.5, "asymmetry": 0.37, "isotope": "137Ba", "quadrupole_coupling_size_MHz": 88.6, "highest_NQR_line_MHz": 45.3}, "As": {"Vzz_1e21_V_per_m2": 2.2, "asymmetry": 0.0, "Vzz_axis": "along c", "isotope": "75As", "quadrupole_coupling_size_MHz": 16.5, "highest_NQR_line_MHz": 8.26}, "P1": {"Vzz_1e21_V_per_m2": 0.66, "asymmetry": 0.0}, "P2": {"Vzz_1e21_V_per_m2": 0.82, "asymmetry": 0.0}, "P3": {"Vzz_1e21_V_per_m2": 0.85, "asymmetry": 0.0}}}, "structure": {"cell": {"a": 8.194, "c": 21.343}, "sites": [["Ba", "9b", 0.0035, 0.7058, 0], ["Ba", "9b", 0.0102, 0.2955, 0.5011], ["As", "3a", 0, 0, 0.1093], ["P", "3a", 0, 0, 0.396], ["P", "3a", 0, 0, 0.6068], ["P", "3a", 0, 0, 0.8975]], "relaxed_in": "r²SCAN+rVV10", "starting_structure": "a calculated one from the Alexandria database"}, "ground_state": {"method": "r²SCAN+rVV10", "program": "dft", "energy_above_hull_meV_per_atom": 70, "magnetic_order": "none"}, "notes_on_the_results": {"notes": ["By Löwdin's projections, As's p orbital along the axis of Vzz holds 1.35 electrons, and the two across it 1.36 each on average. These counts move charge from anions to cations, so they compare only between sites with like neighbours, and to about 0.03 electron. In our tests an imbalance of under 0.2 electron followed the gradient poorly.", "The remaining notes are on the crystal's structure and ground state.", "At its size, the gap in r²SCAN+rVV10 is typically 20 to 40% too narrow, by our tests, and can be under half the real one."]}, "run_times": {"this_property": ["r²SCAN+rVV10 single point with electric field gradients (10 atoms, 98 k-points): 37 s on 4 vCPUs (AMD EPYC).", "r²SCAN+rVV10 single point (10 atoms, 98 k-points): 35 s on 4 vCPUs (AMD EPYC).", "Together these used 4.8 vCPU-minutes."]}}